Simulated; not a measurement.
{"formula": "KPO3NH3", "space_group": "P2_1/c", "property": "lattice thermal conductivity", "of": {"temperature_K": 600}, "method": {"name": "the phonons' Boltzmann equation with three-phonon, four-phonon and isotope scattering, and wave-like tunnelling between branches, on forces from r²SCAN", "program": "The DFT code, phono3py 4.13 and FourPhonon 1.3, with our own scripts for the force constants", "known_error": "In our tests near 300 K, some in PBEsol, crystals that were too anharmonic for this method or had imaginary modes came out at 0.3 to 4 times the measured value."}, "notes": ["The crystal is taken as perfectly ordered, and any mixing of its elements on one kind of site, as in a solid solution, would usually lower the conductivity, and greatly if their masses differ widely.", "An element's sites are numbered in the order in which the structure lists them.", "Wavevectors q are in the reciprocal axes of the conventional cell.", "The remaining notes are on the crystal's structure and ground state.", "The gap in r²SCAN is typically 20 to 30% too narrow, by our tests."], "caution": "Some of these results are doubtful; see the notes after them.", "values": {"conductivity_W_per_m_K": null}, "structure": {"cell": {"a": 6.118, "b": 6.878, "c": 11.872, "beta": 120.42}, "sites": [["K", "4e", 0.0386, 0.0114, 0.2901], ["P", "4e", 0.34, 0.6588, 0.5889], ["O", "4e", 0.1406, 0.7041, 0.4491], ["O", "4e", 0.2698, 0.7155, 0.6896], ["O", "4e", 0.3908, 0.205, 0.8752], ["N", "4e", 0.3354, 0.103, 0.0901], ["H", "4e", 0.1613, 0.1514, 0.0755], ["H", "4e", 0.3566, 0.1525, 0.0133], ["H", "4e", 0.4798, 0.1638, 0.1763]], "relaxed_in": "r²SCAN", "starting_structure": "a calculated one from the Materials Project"}, "ground_state": {"method": "r²SCAN", "program": "dft", "energy_above_hull_meV_per_atom": 0, "magnetic_order": "none"}, "notes_on_the_results": {"notes": ["The conductivity isn't settled, since the calculation gives its phonons a mean width of 10.4% of their frequencies, which is too wide for the method, whose limit is 8%. That width may be the method's error, since the crystal has stiff bonds, with phonons up to 3098 cm⁻¹, and where such bonds swing, as in a molecular ion, this method can overstate four-phonon scattering. Without four-phonon scattering, whose calculated rates are unsure once they are so high, the mean width would be 3.6%. The fitted force constants give no imaginary phonon.", "The solution itself came to 1.21 W/(m K), as a mean over directions. That and the figures below may be far off, and count as no values. In our tests, crystals that were too anharmonic mostly came out at 0.4 to 0.9 times their measured conductivities, but CuI at 4 times. The force constants were fitted to the forces in 70 randomly displaced supercells, with Born charges found by perturbation theory with r²SCAN.", "By direction, the solution came to 1.55 W/(m K) along a, 0.92 along b and 1.24 along c, and its principal values are 0.92, 1.15 and 1.55. The lowest lies along b.", "The heat capacity is 2.45 MJ/(m³ K). In displacements as large as classical thermal motion's, the cubic forces are 22% of the harmonic ones. The strongest bonds set that figure, which says little of a loosely held atom. Over all the modes, most of which carry little heat, the phonons' widths are on average 10.4% of their frequencies, and would be 3.6% without four-phonon scattering. Four-phonon collisions make 30% of the scattering of those that carry the heat.", "Half of the heat is carried by phonons below 53 cm⁻¹, and nine tenths below 143, in a spectrum that reaches 3098 and whose widest gap runs from 1673 to 2984. Half is carried by free paths of over 4.8 nm, in modes that hold 0.75% of the heat capacity. Half is carried by phonons that are faster than 2.6 km/s, and half by those that live longer than 1.6 ps. These medians follow whichever modes still carry the heat, so more scattering can raise them.", "By frequency, in steps of 50 cm⁻¹ from zero, the shares of the heat are 42, 42, 8, 2, 2, 0, 0 and 1%, with 4% above 400. By branch, counted from the lowest at each wavevector, the first 6 carry 28, 21, 23, 4, 4 and 2%, and the other 102 together 19%.", "These are the 8 modes with the largest shares of the heat on this mesh of 147 wavevectors, each with its number of equivalent wavevectors, its frequency, speed and lifetime, and their joint share: branch 3 at q = (0, 1/7, 0), ×2, 30 cm⁻¹, 4.2 km/s, 9.1 ps, 5.9%; branch 3 at q = (1/7, 0, 0), ×2, 52 cm⁻¹, 5.4 km/s, 2.0 ps, 2.9%; branch 3 at q = (1/7, 1/7, 0), ×4, 60 cm⁻¹, 4.9 km/s, 1.5 ps, 2.9%; branch 1 at q = (0, 1/7, 1/3), ×4, 30 cm⁻¹, 2.7 km/s, 4.0 ps, 2.7%; branch 1 at q = (1/7, 1/7, −1/3), ×4, 30 cm⁻¹, 2.7 km/s, 4.0 ps, 2.5%; branch 1 at q = (1/7, 1/7, 0), ×4, 30 cm⁻¹, 2.7 km/s, 4.2 ps, 2.4%; branch 3 at q = (1/7, 0, −1/3), ×2, 53 cm⁻¹, 4.8 km/s, 1.7 ps, 2.2%; branch 2 at q = (0, 1/7, 0), ×2, 24 cm⁻¹, 3.3 km/s, 5.5 ps, 2.1%. The modes nearest Γ also stand for the longer waves that the mesh misses, so their shares, and those of the lowest frequencies, depend on the mesh. The four-phonon rates are sampled at random, so the lifetime and share of a mode that is scattered mostly that way can be far off.", "It would be 26% higher without four-phonon scattering, the same with one isotope of each element, and the same by relaxation times. Tunnelling between modes gives 59% of it, or 0.71 W/(m K), which is left out of the shares of the heat above. Our own correction for the longest sound waves, which phono3py's mesh samples poorly, gives 7% of the conductivity. In grains of 100 nm, whose walls scatter every phonon, it is 1.17 W/(m K), or 97% as much. That includes 0.71 W/(m K) of tunnelling, which was calculated again with the walls' scattering added to the modes' widths. Of the heat in those grains, tunnelling aside, half is carried below 56 cm⁻¹ and nine tenths below 149, and the lowest three branches carry 69%. With tunnelling, the conductivity within such a grain is 1.51 W/(m K) along a, 0.87 along b and 1.21 along c. Tunnelling isn't calculated again for the mean values without four-phonon scattering and with one isotope of each element, but is held at 0.71 W/(m K).", "By the fitted force constants, the lowest optical mode at Γ is 65 cm⁻¹, with 49% of its kinetic energy on O (25% on O2 and 16% on O3), 29% on K and 14% on P; and the lowest mode of the waves that double the cell, at q = (0, 0, 1/2), is 45 cm⁻¹, moving the atoms mostly along b, with 38% of its kinetic energy on O (17% on O2 and 13% on O3), 30% on K and 21% on P. A mode can be low because its atoms are heavy, so these shares needn't show which atom is held most loosely.", "At 600 K its phonons are strongly damped. Heat then also shifts their frequencies, which is left out, and can change the value by a third or more. The widths and the four-phonon share may be too high, and the conductivity too low, since the crystal has stiff bonds, with phonons up to 3098 cm⁻¹, and where such bonds swing, as in a molecular ion, this method can overstate four-phonon scattering. Hydrogen's zero-point motion is large, and its effect on the force constants is left out. In our test, r²SCAN gave LiH 1.5 times its measured conductivity, and NaH 3 times a pressed pellet's.", "A separate calculation of its harmonic spectrum, by frozen waves, found no imaginary mode at its own wavevectors.", "The remaining notes are on the crystal's structure and ground state.", "Learned potentials relaxed some other structures of this formula and put them higher, and DFT didn't calculate them, so one may still be lower."]}, "run_times": {"this_property": ["Drawing of randomly displaced supercells: 4 s on 4 vCPUs (AMD EPYC).", "r²SCAN single point, 74 runs: from 6 s (144 atoms, 2 k-points) to 27 s (180 atoms, 6 k-points) on 16 vCPUs, summing to 16 min.", "r²SCAN DFPT permittivity and Born charges with their ground state (36 atoms, 24 k-points, further k-points of its own for the field's response): 17 s on 16 vCPUs (AMD EPYC).", "phono3py and FourPhonon, phonon Boltzmann transport with three-phonon scattering and randomly sampled four-phonon processes, after a fit of force constants to given forces (36 atoms, 147 three-phonon q-points): 14 min on 16 vCPUs (AMD EPYC).", "Together these used 7.9 vCPU-hours."]}}